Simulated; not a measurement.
{"formula": "K2EuF6", "space_group": "Immm", "property": "band gap", "method": {"name": "HSE06, without phonons or spin–orbit coupling", "program": "dft", "known_error": "We have no test on trivalent europium, whose empty 4f level may set the gap, and in our tests on three chalcogenides of divalent europium, whose gaps start from 4f levels, HSE06 was 1 to 1.5 eV narrower than the measured gap."}, "notes": ["The least direct gap is taken within one spin.", "HSE06 with spin–orbit coupling isn't set up here for magnets.", "Spin–orbit coupling, which is left out, splits a partly filled f shell, and may change this gap markedly.", "Coordinates of k are in the reciprocal axes of the conventional cell.", "The remaining notes are on the crystal's structure and ground state.", "r²SCAN puts Eu's filled 4f levels too high, which narrows the gap of a compound of divalent Eu or closes it, and its volume can be 5% too small. It also binds trivalent Eu too weakly, by about 0.6 eV for each Eu atom beyond its usual error, in our test against measurement.", "r²SCAN can choose the wrong magnetic order, or give one to a crystal that really has none."], "caution": "The crystal's structure or ground state is in some doubt; see the notes after the results.", "structure": {"cell": {"a": 4.033, "b": 6.112, "c": 12.105}, "sites": [["K", "4i", 0, 0, 0.3354], ["Eu", "2a", 0, 0, 0], ["F", "4h", 0, 0.2986, 0.5], ["F", "8l", 0, 0.2203, 0.1411]], "relaxed_in": "r²SCAN", "starting_structure": "a guess, made by putting other elements into another crystal's structure, and relaxing or resizing it with learned potentials"}, "values": {"band_gap_eV": 1.11, "gap_type": "indirect, but nearly direct", "valence_top_at": "zone-boundary point k = (0.5, 0.5, 0.5)", "conduction_bottom_at": "zone-boundary point k = (0, 0, 1)", "least_direct_gap_eV": 1.12, "least_direct_gap_at": "zone-boundary point k = (0.5, 0, 0.5)", "band_gap_with_spin_orbit_eV": null}, "ground_state": {"method": "r²SCAN", "program": "dft", "energy_above_hull_meV_per_atom": 0, "band_gap_eV": 0.31, "magnetic_order": "ferromagnetic", "kind_of_order_is_decided_in_this_method": false}, "notes_on_the_results": {"notes": ["Both edges belong to the majority spin.", "The remaining notes are on the crystal's structure and ground state.", "Learned potentials relaxed some other structures of this formula and put them higher, and DFT didn't calculate them, so one may still be lower.", "Its Eu has a moment of about 6 μB, which marks it as trivalent, or nearly so. The real trivalent ion has no moment in its ground state, since its orbital moment, which is left out here, cancels its spin. r²SCAN also puts its one empty majority-spin 4f level at or just above the Fermi level, which closes any real gap or makes it far too narrow.", "The magnetic order is undecided, since the lowest states are too close to rank with confidence."]}, "run_times": {"this_property": ["HSE06 single point with band energies (9 atoms, 48 k-points, bands at 4 k-points, spin-polarised): 26 s on 16 vCPUs (Intel Xeon)."]}}